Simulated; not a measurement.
{"subject": "Diffusion of one Zr adatom on Mo(100)", "series": ["Adatoms on Mo(100), in which the adatom changes", "Zr adatoms on metals' bcc (100) faces, in which the substrate's metal changes"], "substrate": "The cell has Mo₉₆ and one adatom, in 12.52 × 12.52 Å at 90°, and is 23.3 Å high. It was cut from the bcc crystal (a = 3.130 Å in PBEsol), and its lowest 32 atoms are held. The clean slab was relaxed in each semilocal method, also from one random shake, which found nothing lower by over 0.02 eV. No other reconstruction was tried, whatever the real face does.", "method": {"PBEsol": "Plane-wave PAW in the DFT code, with a cutoff of 420 eV (the middle of a smooth one), 3 × 3 k-points centred on Γ, Gaussian smearing of 0.15 eV extrapolated to zero, and a dipole correction. Sites and saddles were run without spin, unless a test of each found a lower magnetic state. Each site and saddle is converged to 0.03 eV/Å on DFT's own forces, and each saddle's DFT curvature along its path is negative or nearly zero, unless a doubt says otherwise. Forces had an SCF tolerance of 1e-6 eV an atom, which is looser than the default. Each energy had the default, and the program's search for lower electronic states. In a magnetic slab that search keeps the order of the slab's moments.", "r²SCAN+rVV10": "Converged in the same way at its own lattice constant (+0.4%), with a cutoff of 450 eV. Its points began at PBEsol's, and it had no search of its own for other sites or paths.", "RPBE": "Converged in the same way at its own lattice constant (+1.4%), with a cutoff of 420 eV. PBEsol's points didn't give its barriers, so it had a search of its own, from those paths.", "search": "The learned potential PET-MAD-S v1.6.0 and then PET-OMAD-S v1.0.0, corrected to this case's 52 PBEsol points, proposed the structures. From 9 unlike places it found 3 sites and traced 2 paths between sites, and 4 exchanges with one surface atom, of which DFT followed the lowest if it came within about 0.6 eV of the hops. Every energy here is DFT's, but which sites a saddle joins, and the stability of each point in other directions, rest on that corrected potential. An exchange that DFT didn't follow can still end far below the adatom's lowest site.", "left_out": "The energies have no zero-point or thermal part, and no spin–orbit coupling. The cell is neutral, and the surface has no defects but those named."}, "known_errors": ["Against 87 measured barriers on flat faces, mostly of metals, r²SCAN+rVV10's median error is 26% (0.08 eV), more often too high than too low, which misses our mark of 20%. Between cases that share an adatom or a substrate and differ by over 0.1 eV, it has the right order in 169 of 186 pairs, with a mean error of 47% of the mean difference. The measurements have errors too, and those of different laboratories sometimes differ severalfold. On the 67 that all three have, the median errors are 25% in r²SCAN+rVV10, 26% in PBEsol and 19% in RPBE.", "Against 26 measured adsorption energies of metal atoms, nearly all on metals, r²SCAN+rVV10's median error is 26% (0.53 eV; always guessing the measured median gives 15%), and it binds too strongly in 21. That misses our mark of 10%.", "A harder search from other starts, begun on another potential, was made for 24 random cases of this sort. It changed none of 31 barriers by over 0.03 eV, and 2 more had a value in only one of the searches. Rearranged structures are only met by chance, and it met one over 0.1 eV below the usual search's lowest in 1 of those cases. In one its lowest site was 1.6 eV (20%) higher.", "In 15 random cases on flat metals, two more layers with a finer k-mesh and more vacuum changed barriers by a mean of 0.01 eV (2% of their mean size) and at most 0.03 eV, and adsorption energies by a mean of 0.04 eV (1% or less of their mean size) and at most 0.14 eV. In 1 case the larger cell gave no barrier. In one more the two cells' lowest sites were unlike structures, 2.8 eV apart.", "In 11 random cases on flat metals, a wider cell changed barriers by a mean of 0.01 eV (3% of their mean size) and at most 0.07 eV, and adsorption energies by a mean of 0.04 eV (1% of their mean size) and at most 0.11 eV. In one more the two cells' lowest sites were unlike structures, 1.1 eV apart."], "meanings": "An adsorption energy is from the clean slab and the free atom, and is negative where the atom binds. A barrier for hopping is the highest saddle on the lowest route that was found from the adatom's lowest site to a copy of it, less that site's energy. A structure counts as rearranged, and not as a site, if an atom of the slab has left its place, or if the adatom lies over 2 Å below where it would touch the slab from above (by covalent radii).", "doubts": ["Some of these results are doubtful; see the notes after them."], "energies_eV": {"barrier for hopping, in the easiest direction": {"PBEsol": 0.809, "r²SCAN+rVV10": 0.717, "RPBE": 0.807}, "adsorption energy": {"PBEsol": -7.588, "r²SCAN+rVV10": -6.459, "RPBE": -6.24}}, "agreement_between_methods": ["The barrier for hopping spans 0.092 eV among these 3 methods, or 12% of their mean size.", "The adsorption energy spans 1.348 eV among these 3 methods, or 20% of their mean size.", "They agree on the sign of each energy that more than one of them gives."], "rates_per_second": {"about": "At 25, 100, 250 and 400 °C, for crossing one copy of that saddle from the site that its barrier counts from, by transition-state theory with no tunnelling or recrossing. Every method takes PBEsol's prefactors, which treat the adatom alone, on a held slab, as a quantum harmonic oscillator. The prefactors haven't been checked against measurements, and an error of 0.1 eV in a barrier changes a rate 49-fold at 25 °C and 5.6-fold at 400 °C.", "hopping, in the easiest direction": {"prefactor": "3.0e12, 3.0e12, 3.0e12, 3.0e12 (from vibrations of 3.3, 3.4 and 5.8 THz at the site, and 4.4 and 4.9 THz across the saddle)", "PBEsol": "6.4e-2, 3.6e1, 4.8e4, 2.6e6", "r²SCAN+rVV10": "2.3e0, 6.2e2, 3.7e5, 1.3e7", "RPBE": "6.9e-2, 3.8e1, 5.0e4, 2.7e6", "fastest_over_slowest": "36, 17, 7.7, 4.9"}}, "routes_in_PBEsol": {"barrier for hopping, in the easiest direction": "Routes of this height span the whole plane. On the corrected potential one of them has 2 moves, of 3.1 and 3.1 Å, and advances by (-3.1, 3.1) Å."}, "sites_and_saddles_in_PBEsol": {"lowest site": {"place": "0.2 Å from a fourfold hollow", "nearest_neighbours_A": "1 Mo at 2.68, 3 Mo at 2.70, 1 Mo at 3.02", "height_over_the_clean_slab's_outermost_atom_A": 1.58, "most_displaced_atom_of_the_slab": "Mo, by 0.23 Å", "adatom's_Bader_charge_e": 0.55, "adatom's_Hirshfeld_moment_muB": 0.0, "change_in_the_work_function_eV": -0.33, "atoms_around_the_adatom_A": "Zr 0.00 0.00 0.00; Mo -1.54 -1.54 -1.56; Mo 1.56 -1.55 -1.56; Mo -1.55 1.56 -1.56; Mo 1.55 1.55 -1.57; Mo 0.01 0.01 -3.02"}, "saddle of the hop": {"energy_over_the_lowest_site_eV": 0.809, "nearest_neighbours_A": "1 Mo at 2.42, 1 Mo at 2.43", "height_over_the_clean_slab's_outermost_atom_A": 1.31, "most_displaced_atom_of_the_slab": "Mo, by 0.72 Å", "adatom's_Bader_charge_e": 0.71, "adatom's_Hirshfeld_moment_muB": 0.0, "change_in_the_work_function_eV": -0.2, "adatom's_rough_share_of_the_motion_along_the_path": 0.86, "atoms_around_the_adatom_A": "Zr 0.00 0.00 0.00; Mo -0.34 2.11 -1.15; Mo -0.36 -2.10 -1.15; Mo 1.21 0.00 -2.71; Mo -1.84 0.00 -2.63; Mo 2.57 1.52 -1.29; Mo 2.58 -1.51 -1.29; Mo -3.28 -1.50 -1.30; Mo -3.29 1.49 -1.30"}, "other site 1": {"energy_over_the_lowest_site_eV": 0.791, "nearest_neighbours_A": "2 Mo at 2.41", "height_over_the_clean_slab's_outermost_atom_A": 1.27, "most_displaced_atom_of_the_slab": "Mo, by 0.76 Å", "adatom's_Bader_charge_e": 0.72, "adatom's_Hirshfeld_moment_muB": 0.0, "change_in_the_work_function_eV": -0.18, "atoms_around_the_adatom_A": "Zr 0.00 0.00 0.00; Mo 2.15 0.01 -1.09; Mo -2.15 -0.01 -1.09; Mo 0.00 1.53 -2.64; Mo 0.00 -1.53 -2.64; Mo 1.50 2.91 -1.25; Mo -1.50 -2.92 -1.25; Mo -1.49 2.92 -1.26; Mo 1.49 -2.93 -1.26"}, "other site 2": {"energy_over_the_lowest_site_eV": 0.795, "place": "a bridge", "nearest_neighbours_A": "2 Mo at 2.41", "height_over_the_clean_slab's_outermost_atom_A": 1.27, "most_displaced_atom_of_the_slab": "Mo, by 0.50 Å", "adatom's_Bader_charge_e": 0.72, "adatom's_Hirshfeld_moment_muB": 0.0, "change_in_the_work_function_eV": -0.18, "atoms_around_the_adatom_A": "Zr 0.00 0.00 0.00; Mo 2.15 0.00 -1.09; Mo -2.15 -0.01 -1.09; Mo 0.00 1.53 -2.64; Mo 0.00 -1.53 -2.64; Mo 1.50 2.92 -1.25; Mo -1.50 2.92 -1.26; Mo 1.50 -2.92 -1.26; Mo -1.50 -2.92 -1.25"}}, "in_the_other_searches": {"RPBE": {"lowest site": {"place": "0.2 Å from a fourfold hollow", "nearest_neighbours_A": "1 Mo at 2.72, 1 Mo at 2.74, 2 Mo at 2.75, 1 Mo at 3.08", "size_of_the_adatom's_moment_muB": 0.0}, "saddle of the easiest hop": {"nearest_neighbours_A": "2 Mo at 2.47", "size_of_the_adatom's_moment_muB": 0.0}}}, "clean_surface": {"work_function_eV": {"PBEsol": 4.1, "r²SCAN+rVV10": 4.1, "RPBE": 3.81}, "top_layer's_d_band_centre_from_the_Fermi_level_eV": {"PBEsol": {"Mo": -0.02}}, "largest_Hirshfeld_moment_of_an_atom_muB": {"PBEsol": 0.0, "r²SCAN+rVV10": 0.69, "RPBE": 0.0}}, "free_atom": {"moment_muB": {"PBEsol": 4.0, "r²SCAN+rVV10": 4.0, "RPBE": 2.0}, "note": "Each is that method's lowest state, while the real atom has 2 unpaired electrons (by ASE's table)."}, "notes_on_the_results": {"doubts": ["The clean slab is magnetic in r²SCAN+rVV10 (up to 0.69 μB on an atom), but not in PBEsol and RPBE. That magnetism may be an error of the functional, which its values then carry."]}, "run_times": ["r²SCAN+rVV10 relaxation of a bulk metal in the DFT code (1 atoms): 9 s on 8 vCPUs (AMD EPYC).", "r²SCAN+rVV10 relaxation of a clean slab (96 atoms): 3,451 s on 16 vCPUs (AMD EPYC).", "PBEsol relaxation of a bulk metal in the DFT code (1 atoms): 7 s on 8 vCPUs (AMD EPYC).", "PBEsol relaxation of a clean slab, 2 runs (96 atoms): 278 to 531 s each on 16 vCPUs (AMD EPYC).", "search for sites and paths on the learned potential PET-MAD-S v1.6.0 (97 atoms): 362 s on 8 vCPUs (AMD EPYC).", "PBEsol single points that steer the search in the DFT code, 8 runs (97 atoms): 11 to 25 s each on one H100.", "search for sites and paths on the learned potential PET-OMAD-S v1.0.0, corrected to the DFT points so far, 12 runs (97 atoms): 159 to 1,512 s each on 8 vCPUs (AMD EPYC, Intel Xeon).", "PBEsol points that settle a minimum, and its search for lower states, in the DFT code, 4 runs (97 atoms): 47 to 87 s each on one H100.", "PBEsol points that settle a saddle, and its search for lower states, in the DFT code, 4 runs (97 atoms): 56 to 75 s each on one H100.", "PBEsol single point of a clean slab, with the search for lower states, in the DFT code (96 atoms): 424 s on 16 vCPUs (AMD EPYC).", "PBEsol states of a free atom in the DFT code (1 atoms): 100 s on 8 vCPUs (AMD EPYC).", "PBEsol single points for the adatom's vibrations in the DFT code, 3 runs (97 atoms): 28 to 31 s each on one H100.", "r²SCAN+rVV10 single point of a clean slab, with the search for lower states, in the DFT code (96 atoms): 1,305 s on 16 vCPUs (AMD EPYC).", "r²SCAN+rVV10 states of a free atom in the DFT code (1 atoms): 291 s on 8 vCPUs (AMD EPYC).", "r²SCAN+rVV10 points that settle a saddle, and its search for lower states, in the DFT code, 2 runs (97 atoms): 161 to 356 s each on one H100.", "r²SCAN+rVV10 points that settle a minimum, and its search for lower states, in the DFT code (97 atoms): 102 s on one H100.", "RPBE relaxation of a bulk metal in the DFT code (1 atoms): 7 s on 8 vCPUs (AMD EPYC).", "RPBE relaxation of a clean slab, 2 runs (96 atoms): 254 to 824 s each on 16 vCPUs (AMD EPYC).", "RPBE single point of a clean slab, with the search for lower states, in the DFT code (96 atoms): 613 s on 16 vCPUs (AMD EPYC).", "RPBE states of a free atom in the DFT code (1 atoms): 22 s on 8 vCPUs (AMD EPYC).", "RPBE points that settle a saddle, and its search for lower states, in the DFT code, 6 runs (97 atoms): 54 to 116 s each on one H100.", "RPBE points that settle a minimum, and its search for lower states, in the DFT code, 4 runs (97 atoms): 52 to 88 s each on one H100.", "RPBE single points that steer the search in the DFT code, 3 runs (97 atoms): 15 to 24 s each on one H100.", "search for sites and paths on the learned potential PET-OMAD-S v1.0.0, corrected to the DFT points so far (97 atoms): 878 s on 16 vCPUs (AMD EPYC)."]}